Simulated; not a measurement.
{"formula": "Ba2Nb5O9", "space_group": "P4/mmm", "property": "dilute substitutional solute", "of": {"solute": "Al"}, "method": {"name": "r²SCAN supercell, relaxed in a fixed cell and corrected for its strain", "program": "dft", "known_error": "In pure non-magnetic metals, plain r²SCAN missed 22 measured heats of solution by 0.13 eV on average and up to 0.5, 32 changes of volume by 0.6 Å³ and up to 3.8, with transition metals' the worst, and 18 bindings with a vacancy by 0.07 eV and up to 0.2, and all three heats at saturation were 0.3 to 0.7 eV too high; no compound was checked."}, "notes": ["One atom of Al took the place of one of Nb or Ba or O in a supercell of 80 atoms that repeats every 9.3 Å, and the atoms were relaxed in the fixed cell. Each of eight unlike sites was calculated.", "An element's sites are numbered in the order in which the structure lists them."], "structure": {"cell": {"a": 4.179, "c": 12.246}, "sites": [["Ba", "2g", 0, 0, 0.1681], ["Nb", "1c", 0.5, 0.5, 0], ["Nb", "2e", 0, 0.5, 0.5], ["Nb", "2h", 0.5, 0.5, 0.337], ["O", "1b", 0, 0, 0.5], ["O", "2f", 0, 0.5, 0], ["O", "2h", 0.5, 0.5, 0.1606], ["O", "4i", 0, 0.5, 0.3273]], "relaxed_in": "r²SCAN", "starting_structure": "a measured one from the Crystallography Open Database"}, "values": {"replaces": "Nb", "site": ["Nb", "1c", 0.5, 0.5, 0], "heat_of_solution_from_its_element_eV": -1.0, "chemical_potential_of_the_replaced_atom_for_that_heat_from_its_element_eV": -0.64, "heat_of_solution_at_saturation_eV": 1.15, "change_of_volume_Å3_per_solute_atom": -6.4}, "ground_state": {"method": "r²SCAN", "program": "dft", "energy_above_hull_meV_per_atom": 0, "magnetic_order": "none"}, "notes_on_the_results": {"notes": ["Its heat of solution on Nb1 is −1.00 eV, counted from fcc Al (space group Fm-3m), so dissolving it gives off heat. That is for the growth of the host that favours the solute most, with a chemical potential, counted from the element at 0 K, of −0.64 eV for Nb, in equilibrium with solid BaNb₈O₁₄ from the Materials Project and solid Ba₉Nb₁₀O₃₀ from the Materials Project. The heat would be −0.59 eV on Nb3, 0.51 eV on Nb2, 2.57 eV on Ba, 3.98 eV on O1, 4.57 eV on O4, 6.21 eV on O2 and 6.78 eV on O3, in the growth that favours each. So those differences needn't be site preferences. The Al prefers the site of Nb1 to that of Ba by 3.57 eV where the host is grown poorest in Nb or Ba, and the site of Nb1 to that of Ba by 4.30 eV where it is poorest in O. At saturation the heat on Nb1 is 1.15 eV, with chemical potentials, counted from the elements at 0 K, of −1.51 eV for Al and 0.00 eV for Nb, in equilibrium with elemental Nb, solid Ba₂Al₆O₁₁ (structure by analogy) and solid BaAl₂O₄ from the Materials Project. That heat depends on how stable solid Ba₂Al₆O₁₁ really is, for which only a predicted structure was used. The higher the heat at saturation, the less dissolves.", "With the Al on Nb1, relaxing moves the nearest atoms: 6 O by between 0.11 Å inwards and 0.03 Å outwards. The Al stays on the site, and as nearest neighbours has 6 O at 1.86 to 2.12 Å. By the cell's stress and the host's bulk modulus, each atom of Al would shrink the crystal by 6.4 Å³, or 48% of a mean atom's volume. For the fixed cell's strain, 0.02 eV has been taken off its energy there. This state has no moments, and no run started with one on the solute.", "On Nb3 the Al would change the volume by −7.3 Å³, and has 5 O at 1.84 to 2.00 Å. On Nb2 it would change the volume by −4.6 Å³, and has 4 O at 2.00 to 2.07 Å. On Ba it would change the volume by −2.3 Å³, ends 0.75 Å off the site, and has 2 O at 2.12 Å. On O1 it would change the volume by +6.0 Å³, ends 1.63 Å off the site, and has 4 O at 1.96 Å.", "No site between the atoms was calculated. Each cell was relaxed again after the Al had been pushed 0.3 Å off its place, so that no symmetry could hold it. That lowered the cell's energy by 3.54 eV for the lone Al on O1 and 0.60 eV for the lone Al on O2, and the results above are for those forms. A lower form may still have been missed. Zero-point motion and the entropy of vibrations are left out."]}, "run_times": {"this_property": ["Choice of a supercell: 2 s on 16 vCPUs (AMD EPYC).", "r²SCAN single point, 21 runs: from 27 s (16 atoms, 720 k-points) to 6.5 min (80 atoms, 144 k-points) on 16 vCPUs (AMD EPYC), summing to 56 min.", "r²SCAN single point, 2 runs (80 atoms, 144 k-points, spin-polarised): 8.6 to 9.2 min each on 32 vCPUs (AMD EPYC).", "r²SCAN relaxation in a fixed cell, 28 runs (80 atoms, 18 k-points): from 41 s (5 steps) to 4.1 min (spin-polarised, 7 steps) on 16 vCPUs (AMD EPYC), summing to 49 min.", "Together these used 37 vCPU-hours.", "Its runs, timed or not, include those on the perfect crystal, but not any shared ones behind its elements' energies and its competing phases."]}}